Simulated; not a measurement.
{"formula": "Gd3CBr5", "space_group": "P-1", "property": "electric field gradients and quadrupole couplings", "method": {"name": "r²SCAN+rVV10", "program": "dft", "known_error": "In our tests on 74 crystals, none a known magnet or with a U, 83 quadrupole couplings lay typically 10% from the measured ones, but small ones can be far off, and in four salts with nearly degenerate d orbitals Fe's Mössbauer splittings were mostly 1.6 to 3 times too large."}, "notes": ["The gradients are for atoms at rest. Vzz is the tensor's principal value of largest size. A coupling is the size of eQVzz/h, for the isotope's tabulated quadrupole moment Q (Stone, IAEA, INDC(NDS)-0833, 2021). A site's number counts its element's sites in the structure's order.", "Spin–orbit coupling is left out, which can move the gradients at and beside Gd. In our tests it moved some heavy elements' by next to nothing, and Bi's in Bi₂Se₃ by over half.", "The gradient at Gd1, Gd2 and Gd3 is less sure than the known error says: in our tests on three metals, Gd's was 0.4 to 1.6 times the measured one.", "The gradients are those of the magnetic state, whose order, uneven filling of the orbitals or slight distortion can give a site a gradient or an asymmetry that the structure's symmetry forbids. Where it makes a site's atoms differ, the largest is given. An NQR line leaves out the hyperfine field of that order, which would split it.", "The remaining notes are on the crystal's structure and ground state.", "r²SCAN+rVV10 can choose the wrong magnetic order, or give one to a crystal that really has none."], "caution": "Some of these results are doubtful; see the notes after them.", "structure": {"cell": {"a": 7.301, "b": 8.792, "c": 8.853, "alpha": 108.08, "beta": 97.12, "gamma": 105.46}, "sites": [["Gd", "2i", 0.0241, 0.2172, 0.4191], ["Gd", "2i", 0.1107, 0.5443, 0.2673], ["Gd", "2i", 0.3972, 0.6535, 0.6997], ["C", "2i", 0.0968, 0.5343, 0.5469], ["Br", "2i", 0.094, 0.876, 0.3162], ["Br", "2i", 0.1746, 0.2261, 0.1358], ["Br", "2i", 0.2613, 0.5852, 0.9684], ["Br", "2i", 0.358, 0.9749, 0.7819], ["Br", "2i", 0.4541, 0.3129, 0.5906]], "relaxed_in": "r²SCAN+rVV10", "starting_structure": "a guess, made by putting other elements into another crystal's structure, and relaxing or resizing it with learned potentials"}, "values": {"sites": {"Gd1": {"Vzz_1e21_V_per_m2": 11.5, "asymmetry": 0.95, "isotope": "155Gd", "quadrupole_coupling_size_MHz": 353, "highest_NQR_line_MHz": 201}, "Gd2": {"Vzz_1e21_V_per_m2": 12.2, "asymmetry": 0.99, "isotope": "155Gd", "quadrupole_coupling_size_MHz": 375, "highest_NQR_line_MHz": 216}, "Gd3": {"Vzz_1e21_V_per_m2": -21.7, "asymmetry": 0.3, "isotope": "155Gd", "quadrupole_coupling_size_MHz": 665, "highest_NQR_line_MHz": 338}, "C": {"Vzz_1e21_V_per_m2": -1.98, "asymmetry": 0.05}, "Br1": {"Vzz_1e21_V_per_m2": 10.1, "asymmetry": 0.92, "Vzz_axis": "towards a neighbouring Gd", "isotope": "79Br", "quadrupole_coupling_size_MHz": 75.6, "highest_NQR_line_MHz": 42.8}, "Br2": {"Vzz_1e21_V_per_m2": -3.44, "asymmetry": 0.77, "Vzz_axis": "at 54° to its shortest bond (to Gd)", "isotope": "79Br", "quadrupole_coupling_size_MHz": 25.6, "highest_NQR_line_MHz": 14.0}, "Br3": {"Vzz_1e21_V_per_m2": -11.9, "asymmetry": 0.68, "Vzz_axis": "at 86° to its shortest bond (to Gd)", "isotope": "79Br", "quadrupole_coupling_size_MHz": 88.8, "highest_NQR_line_MHz": 47.7}, "Br4": {"Vzz_1e21_V_per_m2": -6.79, "asymmetry": 0.25, "Vzz_axis": "at 87° to its shortest bond (to Gd)", "isotope": "79Br", "quadrupole_coupling_size_MHz": 50.7, "highest_NQR_line_MHz": 25.6}, "Br5": {"Vzz_1e21_V_per_m2": 6.15, "asymmetry": 0.38, "Vzz_axis": "towards a neighbouring Gd", "isotope": "79Br", "quadrupole_coupling_size_MHz": 45.9, "highest_NQR_line_MHz": 23.5}}}, "ground_state": {"method": "r²SCAN+rVV10", "program": "dft", "energy_above_hull_meV_per_atom": 0, "magnetic_order": "antiferromagnetic"}, "notes_on_the_results": {"notes": ["By Löwdin's projections, Br1's p orbital along the axis of Vzz holds 1.71 electrons, and the two across it 1.82 each on average; Br3's p orbital along the axis of Vzz holds 1.87 electrons, and the two across it 1.75 each on average; Br4's p orbital along the axis of Vzz holds 1.85 electrons, and the two across it 1.77 each on average. These counts move charge from anions to cations, so they compare only between sites with like neighbours, and to about 0.03 electron. In our tests an imbalance of under 0.2 electron followed the gradient poorly.", "Where the asymmetry is near 1, Vzz's sign and axis say little.", "The remaining notes are on the crystal's structure and ground state.", "Learned potentials relaxed some other structures of this formula and put them higher, and DFT didn't calculate them, so one may still be lower.", "At its size, the gap in r²SCAN+rVV10 is typically 20 to 40% too narrow, by our tests, and can be under half the real one."]}, "run_times": {"this_property": ["r²SCAN+rVV10 single point with electric field gradients (18 atoms, 96 k-points, spin-polarised): 2.1 min on 16 vCPUs (AMD EPYC).", "r²SCAN+rVV10 single point (18 atoms, 96 k-points, spin-polarised): 8.8 min on 16 vCPUs (Intel Xeon).", "Together these used 2.9 vCPU-hours."]}}